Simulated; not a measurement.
{"formula": "Ba4GaBi4", "space_group": "P4_2/nmc", "property": "orbital make-up of the electronic states", "method": {"name": "r²SCAN+rVV10, with Löwdin's projections of the states", "program": "our DFT code", "known_error": "In our tests on 61 crystals, our DFT code and VASP agreed within 0.05 eV on a centre and 1 point on a share nine times in ten, but another choice of orbitals often changes a share by 10 to 60% of itself, and typically moves a centre by 0.1 eV, or by 0.3 for an early metal's d and 0.7 for a metal's p."}, "notes": ["Our DFT code projects the states on free atoms' orbitals, made orthogonal by Löwdin's method, and our own script averages over energy, so counts and shares are approximate.", "A shell's centre is the mean energy of the middle 80% of its filled states, over all its element's atoms, and its marks are the means around their 10% and 90% points. Its count includes its share of the bonds, so a formally empty shell has one too.", "Energies are from the Fermi level, and states are counted down to −17 eV. A shell may have gaps between its marks, so its centre is a mean and needn't be a level. Weight in a distant band can pull a mark far out, and the centre too.", "Densities of states are of both spins, and are converged to about 5%, except beside narrow peaks and in dips. Those at the Fermi level are averaged over about 0.1 eV, so beside a steep edge they take in its tail.", "The rest of the states lies in shells that aren't named, such as most elements' outer s, or in no orbital, as between the atoms. Most metals' empty p shells aren't projected on, so their neighbours' counts and shares take in part of that weight.", "The empty d shell of Ba is projected on for the shares, and not for the counts.", "The d shell of Ba is wide enough to take in part of the neighbours' states, so its weight at the Fermi level can be too high.", "These states are calculated without spin–orbit coupling, which would split Ba 5p and Bi 6p."], "values": {"filled_shells": {"Ba 5p": {"electrons_per_atom": 6.0, "centre_eV": -13.41, "lower_mark_eV": -13.6, "upper_mark_eV": -13.1}, "Ga 4s": {"electrons_per_atom": 1.2, "centre_eV": -6.21, "lower_mark_eV": -10.6, "upper_mark_eV": -5.4}, "Ga 4p": {"electrons_per_atom": 2.2, "centre_eV": null, "lower_mark_eV": null, "upper_mark_eV": -1.4}, "Bi 6s": {"electrons_per_atom": 1.8, "centre_eV": -9.88, "lower_mark_eV": -10.7, "upper_mark_eV": -8.5}, "Bi 6p": {"electrons_per_atom": 4.4, "centre_eV": -1.09, "lower_mark_eV": -3.0, "upper_mark_eV": -0.3}}, "states_at_the_fermi_level_per_eV_per_atom": 0.52, "mean_states_per_eV_per_atom_in_ranges_from_the_fermi_level": {"−1.5 to 0 eV": 1.11, "−0.3 to 0 eV": 0.8, "0 to 0.3 eV": 0.34, "0 to 1.5 eV": 0.21}, "shares_at_the_fermi_level_percent": {"Bi 6p": 79, "Ba 5d": 17, "the rest": 3}, "states_at_the_fermi_level_per_eV_per_atom_of_its_element": {"Ba 5d": 0.2, "Ga 4s": 0.002, "Ga 4p": 0.013, "Bi 6s": 0.005, "Bi 6p": 0.93}}, "structure": {"origin_choice": 2, "cell": {"a": 10.095, "c": 7.262}, "sites": [["Ba", "8g", 0.25, 0.0117, 0.5474], ["Ga", "2a", 0.75, 0.25, 0.75], ["Bi", "8g", 0.25, 0.5158, 0.0424]], "relaxed_in": "r²SCAN+rVV10", "starting_structure": "a calculated one from the Alexandria database"}, "ground_state": {"method": "r²SCAN+rVV10", "program": "our DFT code", "energy_above_hull_meV_per_atom": 39, "magnetic_order": "none"}, "notes_on_the_results": {"notes": ["Part of Ga 4p lies far down, among the s bands, which pull its lower mark down to −10.8 eV, and can pull its centre too, which comes out at −3.71 eV, so neither is given as a value.", "Within 1.5 eV of the Fermi level the density of states, per eV and atom and averaged over about 0.1 eV, is highest (1.53) at −0.40 eV. It stays above half of that from −1.43 to −0.12 eV. Within 1.5 eV of the Fermi level it is lowest (0.010) at +0.50 eV.", "The remaining notes are on the crystal's structure and ground state.", "Spin–orbit coupling takes the ground state's density of states at the Fermi level from 0.52 to 0.39 per eV per atom."]}, "run_times": {"this_property": ["Our DFT code, r²SCAN+rVV10 single point with density of states, 2 runs (18 atoms, 80 k-points, 441-point k-mesh for the density of states): 40 to 43 s each on 16 vCPUs (AMD EPYC).", "Of these, the runs added for the analysis of the shells (methods run: r²SCAN+rVV10) used 11 vCPU-minutes.", "Of these, the runs added for the analysis of the Fermi level (methods run: r²SCAN+rVV10) used 11 vCPU-minutes.", "A calculation may also rest on runs that weren't added for it."]}}